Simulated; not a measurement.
{"formula": "CeO2", "space_group": "Fm-3m", "property": "point defect", "of": {"defect": "F on O's site"}, "method": {"name": "DD-RSH-CAM supercell at one k-point, with the atoms relaxed from where r²SCAN left them after a search in PBEsol, and corrected for its size, with r²SCAN's changes of energy in a larger supercell of 117 atoms", "program": "VASP 6.6.1, with our DFT code for the band gap and the permittivities, and pydefect 0.10.1 for the correction", "known_error": "Seventeen donors' levels were 0.19 eV from measured ones on average, but the six deeper than 0.1 eV were 0.4 off and the worst 1.7; those tests had no larger supercell and no relaxation in the hybrid."}, "notes": ["Charges from +1 to −1 were calculated, in a supercell of 60 atoms whose images lie 10.2 Å apart. There, at one mean-value k-point, away from Γ, VASP relaxed eight defect structures with PBEsol, and then, with r²SCAN, the best at each charge that the defect held. A relaxation stops, often at its first step in the second functional, once it is predicted to gain under 4 meV more in the first or 8 meV in the second, and that gain is counted. One that runs out of steps may have up to 50 meV left. The size correction (after Kumagai and Oba) uses a static permittivity of 29.", "Only the nearest neighbours are listed, so longer bonds may be left out.", "The remaining notes are on the crystal's structure and ground state.", "The gap in r²SCAN is typically 20 to 30% too narrow, by our tests."], "caution": "Some of these results are doubtful; see the notes after them.", "values": {"host_band_gap_eV": 4.95, "stable_charges": [1, 0], "further_charges_may_be_stable": true, "transition_levels": [{"charges": "+1/0", "above_valence_band_eV": 3.34, "below_conduction_band_eV": 1.6}], "capture_of_a_carrier": {"charge_before": 0, "captures": "hole", "zero_phonon_line_eV": 3.34, "relaxation_energy_eV": 1.03, "mean_phonon_energy_meV": 64, "huang_rhys_factor": 16.0, "classical_barrier_to_nonradiative_capture_eV": 1.3, "emission_peak_if_radiative_eV": 2.32, "emission_width_at_300_K_eV": 0.66}}, "structure": {"cell": {"a": 5.438}, "sites": [["Ce", "4a", 0, 0, 0], ["O", "8c", 0.25, 0.25, 0.25]], "relaxed_in": "r²SCAN", "starting_structure": "a measured one from the Crystallography Open Database"}, "ground_state": {"method": "r²SCAN", "program": "our DFT code", "energy_above_hull_meV_per_atom": 0, "magnetic_order": "none"}, "notes_on_the_results": {"notes": ["VASP then relaxed the perfect cell and two of the defect's structures in DD-RSH-CAM, on the same lattice. The perfect cell's atoms hardly moved. The valence-band top is the perfect cell's highest level, moved by r²SCAN's step from its k-point to the true top, and the gap of 4.9 eV is DD-RSH-CAM's by our DFT code. DD-RSH-CAM's share of exact exchange falls from 100% at short range to 14% at long range, which is the inverse of the crystal's electronic permittivity, and is half way between at 0.3 Å. Where a band edge is made of f levels, DD-RSH-CAM's gap can be far too wide. In our tests of CeO₂ and ThO₂, whose f shells are empty, it is 5.0 and 7.3 eV, where HSE06 gives 3.6 and 6.1.", "With r²SCAN, VASP also relaxed the states that are stable or nearly so in a larger supercell, of 117 atoms whose images lie 12.8 Å apart, and corrected them likewise. That changed their energies by −0.01 eV at +1 and −0.01 eV at 0. DD-RSH-CAM wasn't run in that cell, and its energies at those charges are given the same changes.", "As the Fermi level rises through the gap, the defect's charge goes from +1 to 0. (+1/0) lies 3.34 eV above the valence-band top and 1.60 eV below the conduction-band bottom. No negative state was found to be stable in the gap (but no starting structure put a second electron into the first one's distortion).", "Counting from the valence-band top, the study from r²SCAN's energies, in HSE06's gap of 3.5 eV, has (+1/0) at 3.06 eV. That puts (+1/0) 0.45 eV below HSE06's conduction-band bottom. That study's energy at a charge of 0 isn't plain r²SCAN's, whose self-interaction tends to spread a carrier. The trapped electron's energy is taken from its orbital, as calculated in the same structure without that carrier.", "At a charge of +1, it has 4 Ce at 2.47 Å and 6 O at 2.67 Å, where O had 4 Ce at 2.35 Å and 6 O at 2.72 Å. At a charge of 0, with one unpaired electron and 97% of the atoms' spin on one Ce, it has 4 Ce at 2.47 Å and 6 O at 2.65 to 2.77 Å, where O had 4 Ce at 2.35 Å and 6 O at 2.72 Å.", "The defect's own relaxation in DD-RSH-CAM gained 0.02 eV at +1 and 0.17 eV at 0. With self-interaction taken out, the study in r²SCAN traps an electron 0.45 eV from the conduction-band bottom, at a charge of 0. Methods can differ by half an eV or more on such a carrier, even on one structure.", "At a charge of 0 the defect can capture a hole from the valence-band top, which frees 3.34 eV. The atoms then move, by 1.5 amu^½ Å in mass-weighted distance, and give 1.03 eV to phonons, so the emission peaks at 2.32 eV. Of that relaxation, 0.25 eV is the correction for the cell's size, mostly for the ions' polarisation beyond it. The motion and its forces are only those within the cell. By the forces that set off that motion, the phonons' mean energy is 64 meV, and so the Huang–Rhys factor is 16. That makes the band 0.61 eV wide at half its height in the cold, and 0.66 eV at 300 K. The two states' parabolas cross 1.3 eV up, which is the classical barrier to capture without light. Any error in DD-RSH-CAM's gap passes into these energies. Stiff modes rule the phonons' mean energy, so the Huang–Rhys factor is a lower bound. This hybrid's light wasn't checked against measurement.", "Much of the conduction-band bottom lies on Ce, whose 4f levels r²SCAN misplaces, so the defect's levels are less sure than usual. At a charge of −1 the extra electrons spread widely from each of the search's usual starting structures that settled in PBEsol, whose conduction band lies too low. A DX centre isn't ruled out."]}, "run_times": {"this_property": ["Our DFT code, r²SCAN DFPT permittivity and Born charges with their ground state (3 atoms, 7×7×7 k-mesh, 8×8×8 k-mesh for the field's response in a reduced basis, 12×12×12 k-mesh for the sum of the electric susceptibility): 22 s on 4 vCPUs (AMD EPYC).", "Our DFT code, RPA@r²SCAN dielectric matrix at one q-point with its ground state (3 atoms, 2×2×2 k-mesh, 361 empty bands, 150 eV screening cutoff): 4 s on 4 vCPUs (Intel Xeon).", "Our DFT code, DD-RSH-CAM single point (3 atoms, 6×6×6 k-mesh): 6 s on 16 vCPUs (AMD EPYC).", "Our DFT code, DD-RSH-CAM's screened stand-in single point with band energies (3 atoms, 6×6×6 k-mesh, bands at 4 k-points): 14 s on 16 vCPUs (AMD EPYC).", "Our DFT code, r²SCAN single point (3 atoms, 6×6×6 k-mesh): 2 s on 4 vCPUs (AMD EPYC).", "Our DFT code, HSE06 single point with band energies (3 atoms, 6×6×6 k-mesh, bands at 4 k-points): 15 s on 16 vCPUs (AMD EPYC).", "Our DFT code, r²SCAN single point with band energies (3 atoms, 432 k-points, bands at 4 k-points): 3 s on 4 vCPUs (AMD EPYC).", "Our DFT code, r²SCAN DFPT Γ-point phonons, permittivity and Born charges with their ground state (3 atoms, 7×7×7 k-mesh, 8×8×8 k-mesh for the field's response in a reduced basis, 12×12×12 k-mesh for the sum of the electric susceptibility): 41 s on 4 vCPUs (AMD EPYC).", "pydefect, finite-size charge corrections, 15 runs: 2 to 3 s each on 4 vCPUs, summing to 36 s.", "Its runs, timed or not, include those on the perfect crystal, and the semilocal search for the defect's structures."]}}